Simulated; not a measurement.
{"formula": "Ca4Nb2O9", "space_group": "P2_1/c", "property": "lattice thermal conductivity", "of": {"temperature_K": 300}, "method": {"name": "the phonons' Boltzmann equation with three-phonon, four-phonon and isotope scattering, and wave-like tunnelling between branches, on forces from r²SCAN", "program": "The DFT code, phono3py 4.13 and FourPhonon 1.3, with our own scripts for the force constants", "known_error": "Our test against measurement left out runs that failed such a check."}, "notes": ["The crystal is taken as perfectly ordered, and any mixing of its elements on one kind of site, as in a solid solution, would usually lower the conductivity, and greatly if their masses differ widely.", "An element's sites are numbered in the order in which the structure lists them.", "Wavevectors q are in the reciprocal axes of the conventional cell.", "The remaining notes are on the crystal's structure and ground state.", "In a wide-gap oxide of Ti, V, Nb, Ta, Mo or W, the gap in r²SCAN is typically 0 to 15% below the measured edge of absorption, by our tests."], "caution": "Some of these results are doubtful; see the notes after them.", "values": {"conductivity_W_per_m_K": null}, "structure": {"cell": {"a": 9.82, "b": 5.522, "c": 17.049, "beta": 123.98}, "sites": [["Ca", "2a", 0, 0, 0], ["Ca", "2d", 0.5, 0, 0.5], ["Ca", "4e", 0.0449, 0.0204, 0.3917], ["Ca", "4e", 0.2865, 0.5022, 0.7705], ["Ca", "4e", 0.3776, 0.0165, 0.0738], ["Nb", "4e", 0.1768, 0.5103, 0.3371], ["Nb", "4e", 0.3301, 0.5082, 0.1621], ["O", "4e", 0.0474, 0.7005, 0.7502], ["O", "4e", 0.1244, 0.616, 0.4246], ["O", "4e", 0.1714, 0.1699, 0.5515], ["O", "4e", 0.1995, 0.7019, 0.6291], ["O", "4e", 0.2232, 0.0926, 0.7342], ["O", "4e", 0.2636, 0.2096, 0.4026], ["O", "4e", 0.3798, 0.6778, 0.3989], ["O", "4e", 0.4435, 0.6183, 0.1066], ["O", "4e", 0.479, 0.2133, 0.2175]], "relaxed_in": "r²SCAN", "starting_structure": "a calculated one from the Materials Project"}, "ground_state": {"method": "r²SCAN", "program": "dft", "energy_above_hull_meV_per_atom": 0, "magnetic_order": "none"}, "notes_on_the_results": {"notes": ["The conductivity isn't settled, since the mesh of phonons is too coarse for it.", "The solution itself came to 2.05 W/(m K), as a mean over directions. That and the figures below may be far off, and count as no values. The force constants were fitted to the forces in 70 randomly displaced supercells, with Born charges found by perturbation theory with r²SCAN.", "By direction, the solution came to 1.92 W/(m K) along a, 2.23 along b and 2.05 along c, and its principal values are 1.86, 2.05 and 2.23. The lowest lies 1° from the normal to b and c.", "The heat capacity is 2.56 MJ/(m³ K). In displacements as large as classical thermal motion's, the cubic forces are 16% of the harmonic ones. The strongest bonds set that figure, which says little of a loosely held atom. Over all the modes, most of which carry little heat, the phonons' widths are on average 3.8% of their frequencies. Four-phonon collisions make 13% of the scattering of those that carry the heat.", "Half of the heat is carried by phonons below 58 cm⁻¹, and nine tenths below 238, in a spectrum that reaches 799. Half is carried by free paths of over 18 nm, in modes that hold 0.36% of the heat capacity. Half is carried by phonons that are faster than 3.5 km/s, and half by those that live longer than 5.1 ps. These medians follow whichever modes still carry the heat, so more scattering can raise them.", "By frequency, in steps of 50 cm⁻¹ from zero, the shares of the heat are 32, 45, 6, 5, 3, 3 and 2%, with 5% above 350. By branch, counted from the lowest at each wavevector, the first 6 carry 24, 30, 16, 2, 3 and 1%, and the other 174 together 25%.", "These are the 8 modes with the largest shares of the heat on this mesh of 63 wavevectors, each with its number of equivalent wavevectors, its frequency, speed and lifetime, and their joint share: branch 3 at q = (0, 1/7, 0), ×2, 62 cm⁻¹, 6.6 km/s, 7.6 ps, 8.6%; branch 2 at q = (0, 0, 1/3), ×2, 33 cm⁻¹, 4.0 km/s, 13 ps, 5.3%; branch 2 at q = (0, 1/7, 0), ×2, 35 cm⁻¹, 3.9 km/s, 13 ps, 5.2%; branch 1 at q = (0, 0, 1/3), ×2, 31 cm⁻¹, 3.8 km/s, 14 ps, 5.1%; branch 3 at q = (0, 0, 1/3), ×2, 56 cm⁻¹, 5.0 km/s, 6.2 ps, 3.8%; branch 2 at q = (1/3, 1/7, −1/3), ×4, 57 cm⁻¹, 3.5 km/s, 5.3 ps, 3.7%; branch 2 at q = (1/3, 0, −1/3), ×2, 47 cm⁻¹, 3.8 km/s, 6.8 ps, 3.7%; branch 2 at q = (0, 1/7, 1/3), ×4, 46 cm⁻¹, 3.6 km/s, 5.7 ps, 3.4%. The modes nearest Γ also stand for the longer waves that the mesh misses, so their shares, and those of the lowest frequencies, depend on the mesh.", "It would be 10% higher without four-phonon scattering, the same with one isotope of each element, and the same by relaxation times, which treat every collision as resisting the flow. Tunnelling between modes gives 46% of it, or 0.95 W/(m K), which is left out of the shares of the heat above. Our own correction for the longest sound waves, which phono3py's mesh samples poorly, gives 12% of the conductivity. In grains of 100 nm, whose walls scatter every phonon, it is 1.83 W/(m K), or 89% as much. That includes 0.95 W/(m K) of tunnelling, which was calculated again with the walls' scattering added to the modes' widths. Of the heat in those grains, tunnelling aside, half is carried below 61 cm⁻¹ and nine tenths below 267, and the lowest three branches carry 63%. With tunnelling, the conductivity within such a grain is 1.79 W/(m K) along a, 1.95 along b and 1.83 along c. Tunnelling isn't calculated again for the mean values without four-phonon scattering and with one isotope of each element, but is held at 0.95 W/(m K).", "By the fitted force constants, the lowest optical mode at Γ is 77 cm⁻¹, moving the atoms mostly along b, with 41% of its kinetic energy on Nb (25% on Nb1 and 16% on Nb2), 32% on O and 27% on Ca (14% on Ca4); and the lowest mode of the waves that double the cell, at q = (0, 0, 1/2), is 45 cm⁻¹, moving the atoms mostly along b, with 38% of its kinetic energy on Nb (20% on Nb1 and 18% on Nb2), 33% on Ca and 30% on O. A mode can be low because its atoms are heavy, so these shares needn't show which atom is held most loosely.", "A separate calculation of its harmonic spectrum, by frozen waves, found no imaginary mode at its own wavevectors."]}, "run_times": {"this_property": ["Drawing of randomly displaced supercells: 12 s on 4 vCPUs (AMD EPYC).", "r²SCAN single point, 74 runs: from 14 s (180 atoms, 2 k-points) to 2.1 min (300 atoms, 3 k-points) on 16 vCPUs (AMD EPYC), summing to 62 min.", "r²SCAN DFPT permittivity and Born charges with their ground state (60 atoms, 16 k-points, further k-points of its own for the field's response): 57 s on 16 vCPUs (AMD EPYC).", "phono3py and FourPhonon, phonon Boltzmann transport with three-phonon scattering and randomly sampled four-phonon processes, after a fit of force constants to given forces (60 atoms, 63 three-phonon q-points): 21 min on 32 vCPUs (AMD EPYC).", "Together these used 28 vCPU-hours."]}}